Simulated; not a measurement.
{"formula": "ZnAlAsS", "space_group": "R3m", "property": "doping limits", "method": {"name": "r²SCAN supercells of the charged native defects, at one k-point, corrected for their size, and set against HSE06's band edges", "program": "VASP 6.6.1, with our DFT code for the band edges and the permittivity, and pydefect 0.10.1 for the correction", "known_error": "Where two crystals' limits differed by 0.75 eV or more, the one with the lower value had reached the higher measured carrier density in 26 of 26 p-type pairs, mostly against three oxides, and 36 of 47 n-type ones, and in wide gaps the limits can be too hopeful by 0.7 eV or more."}, "notes": ["The limits are from vacancies of Zn, Al, As and S; interstitial Zn, Al, As and S; the antisites S on As, S on Zn, S on Al, As on Zn, As on Al, Zn on S, Zn on As, Al on S, Al on Zn, As on S, Zn on Al and Al on As. Net charges are in brackets, with any spin. With its electrons paired, each is taken at its usual charges, or, if it has none, at growing charges of both signs, up to one that is too great for it, and beyond 4 only as far as its ions' full charges lead. Unpaired electrons are tried where one of those states has a level for them. A listed state needn't be the defect's stable one anywhere in the gap, and at a high charge may include carriers that the host traps beside it. The supercell has 48 atoms, and its images lie 10.4 Å apart. There, at one mean-value k-point, away from Γ, VASP relaxed 116 defect structures with PBEsol, and then, with r²SCAN, each defect's best at each charge that it held. A relaxation stops, often at its first step in the second functional, once it is predicted to gain under 4 meV more in the first or 8 meV in the second, and that gain is counted. One that runs out of steps may have up to 50 meV left. The size correction (after Kumagai and Oba) uses a static permittivity of 9.5 to 9.9 by axis.", "A limit is the Fermi level at which the first of these native defects costs nothing, and says nothing of whether a dopant dissolves or is shallow.", "The remaining notes are on the crystal's structure and ground state.", "The gap in r²SCAN is typically 20 to 30% too narrow, by our tests."], "values": {"host_band_gap_eV": 2.27, "p_type_limit_above_valence_band_eV": 0.28, "n_type_limit_below_conduction_band_eV": 0.6, "growth_for_these_limits": "the best for each doping"}, "structure": {"cell": {"a": 3.932, "c": 19.068}, "sites": [["Zn", "3a", 0, 0, 0], ["Al", "3a", 0, 0, 0.4972], ["As", "3a", 0, 0, 0.8733], ["S", "3a", 0, 0, 0.3762]], "relaxed_in": "r²SCAN", "starting_structure": "a calculated one from the Alexandria database"}, "ground_state": {"method": "r²SCAN", "program": "our DFT code", "energy_above_hull_meV_per_atom": 3, "magnetic_order": "none"}, "notes_on_the_results": {"notes": ["Aligned by the mean electrostatic potential, HSE06's valence-band top lies 0.27 eV below r²SCAN's, and its conduction-band bottom 0.19 eV above r²SCAN's, whose gap is 1.81 eV with the supercell's settings. The chemical potentials are bounded by the crystal's competing phases, calculated in our DFT code with r²SCAN at 0 K. Any lower form of its own formula is ignored. These energies put the crystal 3 meV per atom above its competing phases of other formulas, which is within the functional's error, so it is taken as level with them, which narrows the chemical potentials' range or fixes them.", "p-type limit: 0.28 eV, counted from the valence-band top into the gap. With the Fermi level there, Al on Zn (+) costs nothing. By HSE06's edges that is too near the edge to tell whether p-type doping is hindered. This is with chemical potentials, counted from the elements at 0 K, of −0.22 eV for Zn, −1.03 eV for Al, −0.23 eV for As and −1.75 eV for S, in equilibrium with solid AlAs from the Materials Project, solid ZnS from the Materials Project, solid Zn₃As₂ from the Materials Project and solid ZnAs₂ from the Materials Project.", "In that growth, with the Fermi level at the valence-band top, the formation energies, in the order in which the donors would pin it, are −0.28 eV for Al on Zn (+), −0.28 eV for S on As (+), 0.26 eV for interstitial Zn (2+), 0.54 eV for As on Al (2+), 1.11 eV for interstitial Al (3+), 0.86 eV for the S vacancy (2+), 1.39 eV for Zn on S (2+), 2.31 eV for the As vacancy (3+), 2.58 eV for Al on S (3+), 2.87 eV for interstitial As (3+), 3.01 eV for Zn on As (3+), 2.28 eV for interstitial Al (2+, spin 1/2), 1.18 eV for As on Al (+, spin 1/2), 2.72 eV for the As vacancy (2+, spin 1/2), 2.93 eV for Zn on As (2+, spin 1/2), 2.93 eV for interstitial As (2+, spin 1/2), 4.44 eV for S on Al (3+), 3.10 eV for Al on S (2+, spin 1/2), 3.58 eV for S on Al (2+, spin 1/2), 1.79 eV for the S vacancy (+, spin 1/2), 1.97 eV for interstitial Zn (+, spin 1/2), 2.13 eV for Zn on S (+, spin 1/2), 2.19 eV for As on Zn (+), 2.71 eV for interstitial As (+), 2.81 eV for the As vacancy (+), 5.76 eV for S on Zn (2+), 3.40 eV for Zn on As (+), 3.41 eV for S on Al (+) and 3.57 eV for Al on S (+, spin 1). Where a defect costs more at a greater charge, by these energies it never takes that charge with the Fermi level in the gap. Al on Zn (+) has 3 S at 2.33 Å and 1 As at 2.42 Å, where Zn had 3 S at 2.41 Å and 1 As at 2.42 Å.", "n-type limit: 0.60 eV, counted from the conduction-band bottom into the gap. With the Fermi level there, As on S (−) costs nothing. This is with chemical potentials, counted from the elements at 0 K, of 0.00 eV for Zn, −0.29 eV for Al, −0.97 eV for As and −1.96 eV for S, in equilibrium with elemental Zn, solid AlAs from the Materials Project, solid ZnS from the Materials Project and solid ZnAl₂S₄ from the Materials Project.", "In that growth, with the Fermi level at the conduction-band bottom, the formation energies, in the order in which the acceptors would pin it, are −0.60 eV for As on S (−), −0.39 eV for Zn on Al (−), −0.27 eV for the Zn vacancy (2−), 1.27 eV for the Al vacancy (3−), 1.89 eV for the S vacancy (3−, spin 1/2), 1.30 eV for the S vacancy (2−), 2.45 eV for the As vacancy (3−), 1.71 eV for the Al vacancy (2−, spin 1/2), 2.91 eV for Al on S (3−), 3.03 eV for Zn on As (3−), 2.10 eV for Zn on S (2−), 3.34 eV for Zn on S (3−, spin 1/2), 4.69 eV for Zn on S (4−), 2.35 eV for the As vacancy (2−, spin 1/2), 2.38 eV for Al on S (2−, spin 1/2), 2.40 eV for Al on As (2−), 2.48 eV for Zn on As (2−, spin 1/2), 2.84 eV for interstitial S (2−), 5.00 eV for interstitial As (3−), 1.87 eV for the S vacancy (−, spin 1/2), 2.19 eV for Zn on S (−, spin 1/2), 2.25 eV for the As vacancy (−), 4.74 eV for interstitial As (2−, spin 1/2), 2.52 eV for Zn on As (−), 2.61 eV for Al on S (−), 2.64 eV for Al on As (−, spin 1/2), 3.10 eV for interstitial As (−) and 4.01 eV for interstitial S (−, spin 1/2). Where a defect costs more at a greater charge, by these energies it never takes that charge with the Fermi level in the gap. As on S (−) has 1 Al at 2.37 Å and 3 Zn at 2.39 Å, where S had 1 Al at 2.31 Å and 3 Zn at 2.41 Å.", "S on Zn (4+), S on Zn (+), S on Zn (3+), As on Zn (3+), As on Zn (2+), Zn on S (4+), Zn on S (3+), Zn on As (5+), Zn on As (4+), Al on S (5+) and Al on S (4+) are left out, since each doesn't hold that charge here, and takes electrons from the valence band or from distant atoms. Whether a defect holds a charge was tested only in PBEsol or r²SCAN, so a state that is left out might be held with the Fermi level between r²SCAN's band edge and HSE06's. A hole or an electron in a wide orbital that is made of a band's own states is taken to move with that band's edge from r²SCAN to HSE06. The formation energies above include that change, which is 0.38 eV for Zn on S (4−) and 0.19 eV for Zn on S (3−, spin 1/2)."]}, "run_times": {"this_property": ["Our DFT code, r²SCAN single point (4 atoms, 108 k-points): 5 s on 4 vCPUs (AMD EPYC).", "Our DFT code, HSE06 single point (4 atoms, 108 k-points): 8 s on 16 vCPUs (AMD EPYC).", "Our DFT code, r²SCAN single point with band energies (4 atoms, 256 k-points, bands at 4 k-points): 6 s on 4 vCPUs (AMD EPYC).", "Our DFT code, r²SCAN DFPT Γ-point phonons, permittivity and Born charges with their ground state (4 atoms, 196 k-points, further k-points of its own for the field's response): 27 s on 4 vCPUs (AMD EPYC).", "pydefect, finite-size charge corrections, 174 runs: 2 to 4 s each on 4 vCPUs, summing to 6.8 min.", "Its runs, timed or not, include those on the perfect crystal, and any on an element, but not those behind its hull of competing phases."]}}